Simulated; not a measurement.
{"material": "amorphous Dy₀.₆In₀.₄O₁.₅ on 4H-SiC", "family": "amorphous insulators on GaN and silicon carbide", "design": {"channel": "4H-SiC", "host": "Dy", "guest": "In", "share": 0.4, "nitrogen": 0}, "what": "one periodic stack of amorphous Dy₀.₆In₀.₄O₁.₅ and 4H-SiC(0001), with two interfaces", "formula": "Dy24In16C120H24O72Si120", "method": "Quenched from the melt with the learned potential PET-MAD, and partly relaxed in r²SCAN (our DFT code) with the channel's inner planes held. The barriers use this stack's line-up, HSE06 edges for the channel, and dielectric-dependent PBE0 edges for the vibrating glass. The channel is two mirrored halves, whose backs are capped with hydrogen and face each other across a gap.", "check_against_measurements": {"summary": "Barriers for holes were compared with 18 photoemission values from three groups, mostly of simple oxides on GaN. A change of insulator within one group's values was 0.63 eV off, against 1.03 eV for predicting no change, but among the metal oxides alone it was hardly better than predicting no change. Barriers for electrons failed the same check (1.6 eV off, no better than no change), and oxynitrides, the interface's own dipole and the other properties are unchecked.", "properties": {"barrier for holes": {"bar": "missed, with an error in a change of 0.63 eV, where 0.5 was allowed and predicting no change gives 1.03", "least_change_taken_as_resolved": "0.65 eV"}}, "failed": {"barrier for electrons": "an error in a change of 1.63 eV, against a bar of 0.50 and 1.60 for predicting no change"}}, "known_limit": "Against 12 measured cases on GaN and SiC, ten of this method's conduction edges were within about 0.8 eV, as often high as low. MgO's was about 3 eV too low, and that of an oxide of Al and Ti 1.5 eV too high. So a change in the barrier for electrons between insulators was no better than predicting none. Where our DFT code holds a lanthanide's 4f shell in the core, it uses pslibrary's PAW files with an added f projector. That projector was set by agreement with VASP, so a repeat in VASP isn't wholly independent.", "caveats": ["The learned potential treated Dy as Y. DFT has Dy with its 4f shell in the core, so the edges leave out any 4f levels.", "By our own rule, a cell is partly crystallised if its cations' strongest Bragg peak is over half a perfect crystal's. Glassy ones have 0.15 to 0.4 of it, and some lie between.", "The hybrid's gaps of these glasses can miss those of real films by about 2 eV either way. Silica's is 9.9 eV against a measured 8.9 (Afanas'ev and Stesmans, 2000), and MgO's barriers on GaN are 2.3 eV for holes and 0.1 for electrons, against a measured 1.2 and 2.8 (Supardan and colleagues, 2019)."], "quench_ps": 13.8, "partly_crystallised": false, "strongest_bragg_peak_of_the_cations": 0.199, "barriers_ev": {"electrons": -1.067, "holes": 2.004}, "r2scan_gap_at_one_k_point_ev": 1.682, "largest_force_left_ev_angstrom": 0.068, "structure_from_learned_potential": {"lattice_angstrom": [[9.228, 5.328, 0.0], [-9.228, 5.328, 0.0], [0.0, 0.0, 46.847]], "sites_fractional": [["Si", 0.0028, 0.5063, 0.5855], ["Si", 0.1674, 0.8378, 0.5855], ["Si", 0.9987, 0.9988, 0.5855], ["Si", 0.1643, 0.3342, 0.5846], ["Si", 0.3347, 0.6693, 0.5858], ["Si", 0.3305, 0.1687, 0.5839], ["Si", 0.5027, 0.5025, 0.5862], ["Si", 0.667, 0.8316, 0.5859], ["Si", 0.4982, 0.0056, 0.5845], ["Si", 0.6726, 0.3381, 0.5854], ["Si", 0.8373, 0.6693, 0.5857], ["Si", 0.8273, 0.1605, 0.584], ["C", 0.1695, 0.6702, 0.5718], ["C", 0.3329, 0.0038, 0.5711], ["C", 0.1648, 0.1683, 0.5715], ["C", 0.3341, 0.5013, 0.5725], ["C", 0.501, 0.8369, 0.5727], ["C", 0.5019, 0.3354, 0.5725], ["C", 0.6672, 0.6668, 0.5719], ["C", 0.8319, 0.9972, 0.5714], ["C", 0.6657, 0.1687, 0.571], ["C", 0.836, 0.5026, 0.5716], ["C", 0.0012, 0.8353, 0.5714], ["C", 0.9971, 0.3335, 0.5723], ["Si", 0.167, 0.6672, 0.5316], ["Si", 0.3331, 0.0005, 0.5311], ["Si", 0.1661, 0.1667, 0.5312], ["Si", 0.3336, 0.5003, 0.5317], ["Si", 0.5001, 0.834, 0.5317], ["Si", 0.5006, 0.334, 0.5316], ["Si", 0.6668, 0.6667, 0.5317], ["Si", 0.8329, 0.9989, 0.5313], ["Si", 0.6663, 0.1671, 0.5311], ["Si", 0.8339, 0.5005, 0.5314], ["Si", 0.0, 0.8335, 0.5315], ["Si", 0.9994, 0.3335, 0.5315], ["C", 0.1667, 0.5, 0.5179], ["C", 0.3333, 0.8333, 0.5179], ["C", 0.1667, 1.0, 0.5179], ["C", 0.3333, 0.3333, 0.5179], ["C", 0.5, 0.6667, 0.5179], ["C", 0.5, 0.1667, 0.5179], ["C", 0.6667, 0.5, 0.5179], ["C", 0.8333, 0.8333, 0.5179], ["C", 0.6667, 1.0, 0.5179], ["C", 0.8333, 0.3333, 0.5179], ["C", 0.0, 0.6667, 0.5179], ["C", 0.0, 0.1667, 0.5179], ["Si", 0.1667, 0.5, 0.4775], ["Si", 0.3333, 0.8333, 0.4775], ["Si", 0.1667, 1.0, 0.4775], ["Si", 0.3333, 0.3333, 0.4775], ["Si", 0.5, 0.6667, 0.4775], ["Si", 0.5, 0.1667, 0.4775], ["Si", 0.6667, 0.5, 0.4775], ["Si", 0.8333, 0.8333, 0.4775], ["Si", 0.6667, 1.0, 0.4775], ["Si", 0.8333, 0.3333, 0.4775], ["Si", 0.0, 0.6667, 0.4775], ["Si", 0.0, 0.1667, 0.4775], ["C", 0.1667, 0.6667, 0.464], ["C", 0.3333, 0.0, 0.464], ["C", 0.1667, 0.1667, 0.464], ["C", 0.3333, 0.5, 0.464], ["C", 0.5, 0.8333, 0.464], ["C", 0.5, 0.3333, 0.464], ["C", 0.6667, 0.6667, 0.464], ["C", 0.8333, 0.0, 0.464], ["C", 0.6667, 0.1667, 0.464], ["C", 0.8333, 0.5, 0.464], ["C", 0.0, 0.8333, 0.464], ["C", 0.0, 0.3333, 0.464], ["Si", 0.1667, 0.6667, 0.4237], ["Si", 0.3333, 0.0, 0.4237], ["Si", 0.1667, 0.1667, 0.4237], ["Si", 0.3333, 0.5, 0.4237], ["Si", 0.5, 0.8333, 0.4237], ["Si", 0.5, 0.3333, 0.4237], ["Si", 0.6667, 0.6667, 0.4237], ["Si", 0.8333, 0.0, 0.4237], ["Si", 0.6667, 0.1667, 0.4237], ["Si", 0.8333, 0.5, 0.4237], ["Si", 0.0, 0.8333, 0.4237], ["Si", 0.0, 0.3333, 0.4237], ["C", 1.0, 0.5, 0.4104], ["C", 0.1667, 0.8333, 0.4104], ["C", 0.0, 0.0, 0.4104], ["C", 0.1667, 0.3333, 0.4104], ["C", 0.3333, 0.6667, 0.4104], ["C", 0.3333, 0.1667, 0.4104], ["C", 0.5, 0.5, 0.4104], ["C", 0.6667, 0.8333, 0.4104], ["C", 0.5, 1.0, 0.4104], ["C", 0.6667, 0.3333, 0.4104], ["C", 0.8333, 0.6667, 0.4104], ["C", 0.8333, 0.1667, 0.4104], ["Si", 1.0, 0.5, 0.37], ["Si", 0.1667, 0.8333, 0.37], ["Si", 0.0, 0.0, 0.37], ["Si", 0.1667, 0.3333, 0.37], ["Si", 0.3333, 0.6667, 0.37], ["Si", 0.3333, 0.1667, 0.37], ["Si", 0.5, 0.5, 0.37], ["Si", 0.6667, 0.8333, 0.37], ["Si", 0.5, 1.0, 0.37], ["Si", 0.6667, 0.3333, 0.37], ["Si", 0.8333, 0.6667, 0.37], ["Si", 0.8333, 0.1667, 0.37], ["C", 0.1667, 0.6667, 0.3565], ["C", 0.3333, 0.0, 0.3565], ["C", 0.1667, 0.1667, 0.3565], ["C", 0.3333, 0.5, 0.3565], ["C", 0.5, 0.8333, 0.3565], ["C", 0.5, 0.3333, 0.3565], ["C", 0.6667, 0.6667, 0.3565], ["C", 0.8333, 0.0, 0.3565], ["C", 0.6667, 0.1667, 0.3565], ["C", 0.8333, 0.5, 0.3565], ["C", 0.0, 0.8333, 0.3565], ["C", 0.0, 0.3333, 0.3565], ["H", 0.1667, 0.6667, 0.3337], ["H", 0.3333, 0.0, 0.3337], ["H", 0.1667, 0.1667, 0.3337], ["H", 0.3333, 0.5, 0.3337], ["H", 0.5, 0.8333, 0.3337], ["H", 0.5, 0.3333, 0.3337], ["H", 0.6667, 0.6667, 0.3337], ["H", 0.8333, 0.0, 0.3337], ["H", 0.6667, 0.1667, 0.3337], ["H", 0.8333, 0.5, 0.3337], ["H", 0.0, 0.8333, 0.3337], ["H", 0.0, 0.3333, 0.3337], ["Si", 0.9994, 0.5025, 0.0077], ["Si", 0.1621, 0.8389, 0.9995], ["Si", 0.9944, 0.0019, 0.9987], ["Si", 0.1679, 0.3342, 0.9987], ["Si", 0.3309, 0.6675, 0.0009], ["Si", 0.3346, 0.169, 0.9956], ["Si", 0.5037, 0.5033, 0.9991], ["Si", 0.6634, 0.8347, 0.9996], ["Si", 0.4994, 0.0009, 0.0001], ["Si", 0.6666, 0.336, 0.0], ["Si", 0.8344, 0.674, 0.9995], ["Si", 0.8301, 0.1678, 0.9992], ["C", 0.1652, 0.671, 0.0139], ["C", 0.3321, 0.0025, 0.0124], ["C", 0.1665, 0.168, 0.0117], ["C", 0.334, 0.5007, 0.0126], ["C", 0.4967, 0.8335, 0.0139], ["C", 0.4997, 0.335, 0.0125], ["C", 0.6669, 0.6687, 0.0134], ["C", 0.8301, 0.0029, 0.0134], ["C", 0.6661, 0.1694, 0.0134], ["C", 0.8329, 0.5041, 0.0135], ["C", 0.9979, 0.8374, 0.0136], ["C", 0.0006, 0.3347, 0.013], ["Si", 0.1671, 0.6684, 0.0546], ["Si", 0.333, 0.0013, 0.0529], ["Si", 0.1674, 0.1668, 0.0526], ["Si", 0.3342, 0.4997, 0.0533], ["Si", 0.4998, 0.8335, 0.0538], ["Si", 0.499, 0.3328, 0.053], ["Si", 0.6667, 0.6672, 0.0535], ["Si", 0.8326, 0.0002, 0.0534], ["Si", 0.666, 0.1664, 0.0536], ["Si", 0.8326, 0.5008, 0.0545], ["Si", 0.9996, 0.8349, 0.0536], ["Si", 0.0002, 0.3325, 0.0542], ["C", 0.1667, 0.5, 0.0671], ["C", 0.3333, 0.8333, 0.0671], ["C", 0.1667, 1.0, 0.0671], ["C", 0.3333, 0.3333, 0.0671], ["C", 0.5, 0.6667, 0.0671], ["C", 0.5, 0.1667, 0.0671], ["C", 0.6667, 0.5, 0.0671], ["C", 0.8333, 0.8333, 0.0671], ["C", 0.6667, 1.0, 0.0671], ["C", 0.8333, 0.3333, 0.0671], ["C", 0.0, 0.6667, 0.0671], ["C", 0.0, 0.1667, 0.0671], ["Si", 0.1667, 0.5, 0.1075], ["Si", 0.3333, 0.8333, 0.1075], ["Si", 0.1667, 1.0, 0.1075], ["Si", 0.3333, 0.3333, 0.1075], ["Si", 0.5, 0.6667, 0.1075], ["Si", 0.5, 0.1667, 0.1075], ["Si", 0.6667, 0.5, 0.1075], ["Si", 0.8333, 0.8333, 0.1075], ["Si", 0.6667, 1.0, 0.1075], ["Si", 0.8333, 0.3333, 0.1075], ["Si", 0.0, 0.6667, 0.1075], ["Si", 0.0, 0.1667, 0.1075], ["C", 0.1667, 0.6667, 0.121], ["C", 0.3333, 0.0, 0.121], ["C", 0.1667, 0.1667, 0.121], ["C", 0.3333, 0.5, 0.121], ["C", 0.5, 0.8333, 0.121], ["C", 0.5, 0.3333, 0.121], ["C", 0.6667, 0.6667, 0.121], ["C", 0.8333, 0.0, 0.121], ["C", 0.6667, 0.1667, 0.121], ["C", 0.8333, 0.5, 0.121], ["C", 0.0, 0.8333, 0.121], ["C", 0.0, 0.3333, 0.121], ["Si", 0.1667, 0.6667, 0.1613], ["Si", 0.3333, 0.0, 0.1613], ["Si", 0.1667, 0.1667, 0.1613], ["Si", 0.3333, 0.5, 0.1613], ["Si", 0.5, 0.8333, 0.1613], ["Si", 0.5, 0.3333, 0.1613], ["Si", 0.6667, 0.6667, 0.1613], ["Si", 0.8333, 0.0, 0.1613], ["Si", 0.6667, 0.1667, 0.1613], ["Si", 0.8333, 0.5, 0.1613], ["Si", 0.0, 0.8333, 0.1613], ["Si", 0.0, 0.3333, 0.1613], ["C", 1.0, 0.5, 0.1746], ["C", 0.1667, 0.8333, 0.1746], ["C", 0.0, 0.0, 0.1746], ["C", 0.1667, 0.3333, 0.1746], ["C", 0.3333, 0.6667, 0.1746], ["C", 0.3333, 0.1667, 0.1746], ["C", 0.5, 0.5, 0.1746], ["C", 0.6667, 0.8333, 0.1746], ["C", 0.5, 1.0, 0.1746], ["C", 0.6667, 0.3333, 0.1746], ["C", 0.8333, 0.6667, 0.1746], ["C", 0.8333, 0.1667, 0.1746], ["Si", 1.0, 0.5, 0.215], ["Si", 0.1667, 0.8333, 0.215], ["Si", 0.0, 0.0, 0.215], ["Si", 0.1667, 0.3333, 0.215], ["Si", 0.3333, 0.6667, 0.215], ["Si", 0.3333, 0.1667, 0.215], ["Si", 0.5, 0.5, 0.215], ["Si", 0.6667, 0.8333, 0.215], ["Si", 0.5, 1.0, 0.215], ["Si", 0.6667, 0.3333, 0.215], ["Si", 0.8333, 0.6667, 0.215], ["Si", 0.8333, 0.1667, 0.215], ["C", 0.1667, 0.6667, 0.2284], ["C", 0.3333, 0.0, 0.2284], ["C", 0.1667, 0.1667, 0.2284], ["C", 0.3333, 0.5, 0.2284], ["C", 0.5, 0.8333, 0.2284], ["C", 0.5, 0.3333, 0.2284], ["C", 0.6667, 0.6667, 0.2284], ["C", 0.8333, 0.0, 0.2284], ["C", 0.6667, 0.1667, 0.2284], ["C", 0.8333, 0.5, 0.2284], ["C", 0.0, 0.8333, 0.2284], ["C", 0.0, 0.3333, 0.2284], ["H", 0.1667, 0.6667, 0.2513], ["H", 0.3333, 0.0, 0.2513], ["H", 0.1667, 0.1667, 0.2513], ["H", 0.3333, 0.5, 0.2513], ["H", 0.5, 0.8333, 0.2513], ["H", 0.5, 0.3333, 0.2513], ["H", 0.6667, 0.6667, 0.2513], ["H", 0.8333, 0.0, 0.2513], ["H", 0.6667, 0.1667, 0.2513], ["H", 0.8333, 0.5, 0.2513], ["H", 0.0, 0.8333, 0.2513], ["H", 0.0, 0.3333, 0.2513], ["In", 0.6364, 0.8572, 0.9242], ["In", 0.7402, 0.8279, 0.8655], ["O", 0.6827, 0.3406, 0.6205], ["O", 0.0141, 0.1854, 0.6731], ["In", 0.9873, 0.1713, 0.9353], ["O", 0.506, 0.5068, 0.6217], ["O", 0.9135, 0.0339, 0.8628], ["O", 0.4252, 0.8634, 0.6766], ["Dy", 0.8746, 0.2103, 0.8713], ["Dy", 0.7564, 0.3477, 0.7028], ["In", 0.3796, 0.2337, 0.8266], ["O", 0.2065, 0.1526, 0.7977], ["In", 0.4634, 0.7549, 0.7108], ["Dy", 0.4481, 0.9946, 0.8655], ["Dy", 0.3166, 0.9671, 0.705], ["O", 0.9778, 0.9949, 0.9645], ["O", 0.6687, 0.892, 0.728], ["O", 0.448, 0.033, 0.9106], ["In", 0.3404, 0.5034, 0.6476], ["O", 0.7577, 0.0725, 0.9118], ["O", 0.9243, 0.6511, 0.7448], ["O", 0.65, 0.823, 0.9659], ["O", 0.8972, 0.4554, 0.8561], ["O", 0.15, 0.7888, 0.9067], ["Dy", 0.1193, 0.6203, 0.7493], ["O", 0.1957, 0.5744, 0.8576], ["O", 0.8514, 0.5768, 0.9072], ["O", 0.6209, 0.5888, 0.7736], ["O", 0.3469, 0.4125, 0.9037], ["O", 0.5066, 0.001, 0.9653], ["O", 0.6844, 0.352, 0.9656], ["O", 0.3387, 0.1369, 0.8657], ["Dy", 0.3947, 0.5825, 0.8698], ["O", 0.8087, 0.1418, 0.6187], ["O", 0.6704, 0.0571, 0.7846], ["O", 0.131, 0.9803, 0.7234], ["O", 0.4983, 0.0215, 0.6201], ["O", 0.5091, 0.5081, 0.9635], ["O", 0.122, 0.4327, 0.7777], ["Dy", 0.4848, 0.3995, 0.7049], ["O", 0.9946, 0.173, 0.731], ["In", 0.1375, 0.1182, 0.7544], ["Dy", 0.7027, 0.6707, 0.6515], ["Dy", 0.3947, 0.885, 0.786], ["O", 0.4975, 0.609, 0.6819], ["O", 0.3878, 0.4531, 0.8221], ["O", 0.3084, 0.3279, 0.7383], ["In", 0.8444, 0.0389, 0.7009], ["O", 0.1777, 0.8455, 0.6196], ["O", 0.0136, 0.514, 0.6204], ["In", 0.6854, 0.5158, 0.9374], ["In", 0.6742, 0.2128, 0.8149], ["O", 0.6619, 0.1785, 0.8597], ["O", 0.4904, 0.1994, 0.6854], ["Dy", 0.9892, 0.8429, 0.9292], ["O", 0.5394, 0.8268, 0.8632], ["O", 0.4156, 0.7052, 0.9146], ["O", 0.3414, 0.8565, 0.74], ["Dy", 0.6964, 0.8585, 0.7754], ["In", 0.7447, 0.4918, 0.7654], ["Dy", 0.9541, 0.3173, 0.6457], ["In", 0.7023, 0.4383, 0.8719], ["O", 0.0932, 0.0759, 0.9147], ["O", 0.1708, 0.7059, 0.7927], ["O", 0.7749, 0.8141, 0.8191], ["O", 0.4413, 0.0624, 0.817], ["O", 0.7539, 0.1636, 0.6774], ["O", 0.8395, 0.6689, 0.6197], ["Dy", 0.0424, 0.562, 0.8928], ["O", 0.1242, 0.7714, 0.6888], ["O", 0.9274, 0.033, 0.7763], ["O", 0.1504, 0.8321, 0.965], ["O", 0.8268, 0.8579, 0.6804], ["O", 0.6624, 0.8248, 0.6212], ["O", 0.1578, 0.3323, 0.6204], ["Dy", 0.9912, 0.0612, 0.8203], ["O", 0.8341, 0.1809, 0.9648], ["O", 0.9991, 0.3469, 0.9084], ["O", 0.9984, 0.0009, 0.62], ["Dy", 0.9053, 0.2383, 0.7688], ["O", 0.9542, 0.4007, 0.7261], ["In", 0.5015, 0.2038, 0.642], ["O", 0.1547, 0.4939, 0.6692], ["Dy", 0.3513, 0.4963, 0.7748], ["O", 0.9434, 0.2428, 0.8219], ["O", 0.3051, 0.3163, 0.673], ["O", 0.7701, 0.7864, 0.9091], ["Dy", 0.0568, 0.5015, 0.8196], ["O", 0.3386, 0.6687, 0.6211], ["Dy", 0.1846, 0.7025, 0.6497], ["In", 0.148, 0.1526, 0.6459], ["O", 0.7347, 0.534, 0.6867], ["O", 0.3455, 0.1735, 0.9613], ["Dy", 0.9408, 0.7697, 0.7068], ["O", 0.467, 0.7297, 0.7853], ["O", 0.6266, 0.5923, 0.8633], ["O", 0.8331, 0.3911, 0.7892], ["O", 0.5871, 0.3346, 0.9097], ["Dy", 0.6472, 0.1776, 0.9347], ["Dy", 0.329, 0.1949, 0.9112], ["Dy", 0.3202, 0.8395, 0.9369], ["O", 0.3085, 0.6588, 0.9665], ["Dy", 0.625, 0.9692, 0.6479], ["O", 0.296, 0.5781, 0.7308], ["Dy", 0.1504, 0.3673, 0.7077], ["In", 0.3377, 0.5115, 0.9405], ["O", 0.6123, 0.3784, 0.8259], ["In", 0.6185, 0.5838, 0.8189], ["O", 0.1634, 0.3387, 0.9635], ["O", 0.3234, 0.1716, 0.6197], ["O", 0.6148, 0.3394, 0.7356], ["O", 0.8388, 0.6744, 0.9649]]}, "structure_after_r2scan": {"lattice_angstrom": [[9.228, 5.328, 0.0], [-9.228, 5.328, 0.0], [0.0, 0.0, 46.847]], "sites_fractional": [["Si", 0.0022, 0.5027, 0.5857], ["Si", 0.1675, 0.8351, 0.5855], ["Si", 0.9986, 0.9961, 0.5853], ["Si", 0.1644, 0.3308, 0.5846], ["Si", 0.3351, 0.6663, 0.5858], ["Si", 0.3309, 0.1657, 0.5837], ["Si", 0.5027, 0.4993, 0.586], ["Si", 0.6677, 0.829, 0.5859], ["Si", 0.4982, 0.0029, 0.5843], ["Si", 0.6724, 0.3354, 0.5853], ["Si", 0.8377, 0.6666, 0.5855], ["Si", 0.8267, 0.1577, 0.5839], ["C", 0.1692, 0.6673, 0.5721], ["C", 0.3329, 0.0009, 0.5711], ["C", 0.1651, 0.1657, 0.5714], ["C", 0.334, 0.4986, 0.5726], ["C", 0.5013, 0.8345, 0.5729], ["C", 0.5018, 0.3328, 0.5724], ["C", 0.6675, 0.6645, 0.5721], ["C", 0.8319, 0.9951, 0.5714], ["C", 0.6657, 0.1664, 0.571], ["C", 0.8362, 0.5001, 0.5716], ["C", 0.0013, 0.8329, 0.5713], ["C", 0.9971, 0.3307, 0.5726], ["Si", 0.1669, 0.6667, 0.5316], ["Si", 0.3331, 1.0, 0.531], ["Si", 0.1661, 0.1662, 0.5312], ["Si", 0.3335, 0.4998, 0.5317], ["Si", 0.5003, 0.8336, 0.5317], ["Si", 0.5007, 0.3335, 0.5316], ["Si", 0.6669, 0.6664, 0.5316], ["Si", 0.8328, 0.9983, 0.5313], ["Si", 0.6663, 0.1667, 0.531], ["Si", 0.834, 0.5, 0.5314], ["Si", 0.0001, 0.8331, 0.5314], ["Si", 0.9992, 0.3329, 0.5316], ["C", 0.1667, 0.5, 0.5179], ["C", 0.3333, 0.8333, 0.5179], ["C", 0.1667, 1.0, 0.5179], ["C", 0.3333, 0.3333, 0.5179], ["C", 0.5, 0.6667, 0.5179], ["C", 0.5, 0.1667, 0.5179], ["C", 0.6667, 0.5, 0.5179], ["C", 0.8333, 0.8333, 0.5179], ["C", 0.6667, 1.0, 0.5179], ["C", 0.8333, 0.3333, 0.5179], ["C", 0.0, 0.6667, 0.5179], ["C", 0.0, 0.1667, 0.5179], ["Si", 0.1667, 0.5, 0.4775], ["Si", 0.3333, 0.8333, 0.4775], ["Si", 0.1667, 1.0, 0.4775], ["Si", 0.3333, 0.3333, 0.4775], ["Si", 0.5, 0.6667, 0.4775], ["Si", 0.5, 0.1667, 0.4775], ["Si", 0.6667, 0.5, 0.4775], ["Si", 0.8333, 0.8333, 0.4775], ["Si", 0.6667, 1.0, 0.4775], ["Si", 0.8333, 0.3333, 0.4775], ["Si", 0.0, 0.6667, 0.4775], ["Si", 0.0, 0.1667, 0.4775], ["C", 0.1667, 0.6667, 0.464], ["C", 0.3333, 0.0, 0.464], ["C", 0.1667, 0.1667, 0.464], ["C", 0.3333, 0.5, 0.464], ["C", 0.5, 0.8333, 0.464], ["C", 0.5, 0.3333, 0.464], ["C", 0.6667, 0.6667, 0.464], ["C", 0.8333, 0.0, 0.464], ["C", 0.6667, 0.1667, 0.464], ["C", 0.8333, 0.5, 0.464], ["C", 0.0, 0.8333, 0.464], ["C", 0.0, 0.3333, 0.464], ["Si", 0.1667, 0.6667, 0.4237], ["Si", 0.3333, 0.0, 0.4237], ["Si", 0.1667, 0.1667, 0.4237], ["Si", 0.3333, 0.5, 0.4237], ["Si", 0.5, 0.8333, 0.4237], ["Si", 0.5, 0.3333, 0.4237], ["Si", 0.6667, 0.6667, 0.4237], ["Si", 0.8333, 0.0, 0.4237], ["Si", 0.6667, 0.1667, 0.4237], ["Si", 0.8333, 0.5, 0.4237], ["Si", 0.0, 0.8333, 0.4237], ["Si", 0.0, 0.3333, 0.4237], ["C", 1.0, 0.5, 0.4104], ["C", 0.1667, 0.8333, 0.4104], ["C", 0.0, 0.0, 0.4104], ["C", 0.1667, 0.3333, 0.4104], ["C", 0.3333, 0.6667, 0.4104], ["C", 0.3333, 0.1667, 0.4104], ["C", 0.5, 0.5, 0.4104], ["C", 0.6667, 0.8333, 0.4104], ["C", 0.5, 1.0, 0.4104], ["C", 0.6667, 0.3333, 0.4104], ["C", 0.8333, 0.6667, 0.4104], ["C", 0.8333, 0.1667, 0.4104], ["Si", 1.0, 0.5, 0.37], ["Si", 0.1667, 0.8333, 0.37], ["Si", 0.0, 0.0, 0.37], ["Si", 0.1667, 0.3333, 0.37], ["Si", 0.3333, 0.6667, 0.37], ["Si", 0.3333, 0.1667, 0.37], ["Si", 0.5, 0.5, 0.37], ["Si", 0.6667, 0.8333, 0.37], ["Si", 0.5, 1.0, 0.37], ["Si", 0.6667, 0.3333, 0.37], ["Si", 0.8333, 0.6667, 0.37], ["Si", 0.8333, 0.1667, 0.37], ["C", 0.1667, 0.6667, 0.3565], ["C", 0.3333, 0.0, 0.3565], ["C", 0.1667, 0.1667, 0.3565], ["C", 0.3333, 0.5, 0.3565], ["C", 0.5, 0.8333, 0.3565], ["C", 0.5, 0.3333, 0.3565], ["C", 0.6667, 0.6667, 0.3565], ["C", 0.8333, 0.0, 0.3565], ["C", 0.6667, 0.1667, 0.3565], ["C", 0.8333, 0.5, 0.3565], ["C", 0.0, 0.8333, 0.3565], ["C", 0.0, 0.3333, 0.3565], ["H", 0.1667, 0.6667, 0.3337], ["H", 0.3333, 0.0, 0.3337], ["H", 0.1667, 0.1667, 0.3337], ["H", 0.3333, 0.5, 0.3337], ["H", 0.5, 0.8333, 0.3337], ["H", 0.5, 0.3333, 0.3337], ["H", 0.6667, 0.6667, 0.3337], ["H", 0.8333, 0.0, 0.3337], ["H", 0.6667, 0.1667, 0.3337], ["H", 0.8333, 0.5, 0.3337], ["H", 0.0, 0.8333, 0.3337], ["H", 0.0, 0.3333, 0.3337], ["Si", 0.9997, 0.5009, 0.0077], ["Si", 0.1632, 0.8369, 0.9996], ["Si", 0.995, 0.9993, 0.999], ["Si", 0.1677, 0.3322, 0.999], ["Si", 0.3309, 0.6652, 0.0008], ["Si", 0.3347, 0.1671, 0.9957], ["Si", 0.5045, 0.5016, 0.9991], ["Si", 0.6636, 0.833, 0.9996], ["Si", 0.4995, 0.9993, 0.0002], ["Si", 0.6672, 0.3343, 1.0], ["Si", 0.8352, 0.6715, 0.9995], ["Si", 0.8307, 0.1661, 0.9994], ["C", 0.1657, 0.6694, 0.0138], ["C", 0.3327, 0.0012, 0.0124], ["C", 0.1666, 0.166, 0.0118], ["C", 0.3345, 0.4992, 0.0125], ["C", 0.497, 0.832, 0.0137], ["C", 0.5, 0.3335, 0.0123], ["C", 0.6676, 0.6674, 0.0132], ["C", 0.8307, 0.001, 0.0133], ["C", 0.6663, 0.1677, 0.0133], ["C", 0.8331, 0.5022, 0.0136], ["C", 0.9987, 0.8353, 0.0135], ["C", 0.0006, 0.3332, 0.0131], ["Si", 0.167, 0.6679, 0.0546], ["Si", 0.333, 0.0009, 0.0529], ["Si", 0.1674, 0.1663, 0.0526], ["Si", 0.3344, 0.4994, 0.0533], ["Si", 0.4998, 0.8331, 0.0536], ["Si", 0.4991, 0.3324, 0.0529], ["Si", 0.6669, 0.667, 0.0534], ["Si", 0.8323, 0.9997, 0.0533], ["Si", 0.6659, 0.1661, 0.0535], ["Si", 0.8327, 0.5005, 0.0545], ["Si", 0.9996, 0.8343, 0.0535], ["Si", 0.0001, 0.3323, 0.0543], ["C", 0.1667, 0.5, 0.0671], ["C", 0.3333, 0.8333, 0.0671], ["C", 0.1667, 1.0, 0.0671], ["C", 0.3333, 0.3333, 0.0671], ["C", 0.5, 0.6667, 0.0671], ["C", 0.5, 0.1667, 0.0671], ["C", 0.6667, 0.5, 0.0671], ["C", 0.8333, 0.8333, 0.0671], ["C", 0.6667, 1.0, 0.0671], ["C", 0.8333, 0.3333, 0.0671], ["C", 0.0, 0.6667, 0.0671], ["C", 0.0, 0.1667, 0.0671], ["Si", 0.1667, 0.5, 0.1075], ["Si", 0.3333, 0.8333, 0.1075], ["Si", 0.1667, 1.0, 0.1075], ["Si", 0.3333, 0.3333, 0.1075], ["Si", 0.5, 0.6667, 0.1075], ["Si", 0.5, 0.1667, 0.1075], ["Si", 0.6667, 0.5, 0.1075], ["Si", 0.8333, 0.8333, 0.1075], ["Si", 0.6667, 1.0, 0.1075], ["Si", 0.8333, 0.3333, 0.1075], ["Si", 0.0, 0.6667, 0.1075], ["Si", 0.0, 0.1667, 0.1075], ["C", 0.1667, 0.6667, 0.121], ["C", 0.3333, 0.0, 0.121], ["C", 0.1667, 0.1667, 0.121], ["C", 0.3333, 0.5, 0.121], ["C", 0.5, 0.8333, 0.121], ["C", 0.5, 0.3333, 0.121], ["C", 0.6667, 0.6667, 0.121], ["C", 0.8333, 0.0, 0.121], ["C", 0.6667, 0.1667, 0.121], ["C", 0.8333, 0.5, 0.121], ["C", 0.0, 0.8333, 0.121], ["C", 0.0, 0.3333, 0.121], ["Si", 0.1667, 0.6667, 0.1613], ["Si", 0.3333, 0.0, 0.1613], ["Si", 0.1667, 0.1667, 0.1613], ["Si", 0.3333, 0.5, 0.1613], ["Si", 0.5, 0.8333, 0.1613], ["Si", 0.5, 0.3333, 0.1613], ["Si", 0.6667, 0.6667, 0.1613], ["Si", 0.8333, 0.0, 0.1613], ["Si", 0.6667, 0.1667, 0.1613], ["Si", 0.8333, 0.5, 0.1613], ["Si", 0.0, 0.8333, 0.1613], ["Si", 0.0, 0.3333, 0.1613], ["C", 1.0, 0.5, 0.1746], ["C", 0.1667, 0.8333, 0.1746], ["C", 0.0, 0.0, 0.1746], ["C", 0.1667, 0.3333, 0.1746], ["C", 0.3333, 0.6667, 0.1746], ["C", 0.3333, 0.1667, 0.1746], ["C", 0.5, 0.5, 0.1746], ["C", 0.6667, 0.8333, 0.1746], ["C", 0.5, 1.0, 0.1746], ["C", 0.6667, 0.3333, 0.1746], ["C", 0.8333, 0.6667, 0.1746], ["C", 0.8333, 0.1667, 0.1746], ["Si", 1.0, 0.5, 0.215], ["Si", 0.1667, 0.8333, 0.215], ["Si", 0.0, 0.0, 0.215], ["Si", 0.1667, 0.3333, 0.215], ["Si", 0.3333, 0.6667, 0.215], ["Si", 0.3333, 0.1667, 0.215], ["Si", 0.5, 0.5, 0.215], ["Si", 0.6667, 0.8333, 0.215], ["Si", 0.5, 1.0, 0.215], ["Si", 0.6667, 0.3333, 0.215], ["Si", 0.8333, 0.6667, 0.215], ["Si", 0.8333, 0.1667, 0.215], ["C", 0.1667, 0.6667, 0.2284], ["C", 0.3333, 0.0, 0.2284], ["C", 0.1667, 0.1667, 0.2284], ["C", 0.3333, 0.5, 0.2284], ["C", 0.5, 0.8333, 0.2284], ["C", 0.5, 0.3333, 0.2284], ["C", 0.6667, 0.6667, 0.2284], ["C", 0.8333, 0.0, 0.2284], ["C", 0.6667, 0.1667, 0.2284], ["C", 0.8333, 0.5, 0.2284], ["C", 0.0, 0.8333, 0.2284], ["C", 0.0, 0.3333, 0.2284], ["H", 0.1667, 0.6667, 0.2513], ["H", 0.3333, 0.0, 0.2513], ["H", 0.1667, 0.1667, 0.2513], ["H", 0.3333, 0.5, 0.2513], ["H", 0.5, 0.8333, 0.2513], ["H", 0.5, 0.3333, 0.2513], ["H", 0.6667, 0.6667, 0.2513], ["H", 0.8333, 0.0, 0.2513], ["H", 0.6667, 0.1667, 0.2513], ["H", 0.8333, 0.5, 0.2513], ["H", 0.0, 0.8333, 0.2513], ["H", 0.0, 0.3333, 0.2513], ["In", 0.6371, 0.848, 0.924], ["In", 0.741, 0.8124, 0.8656], ["O", 0.6825, 0.3378, 0.6205], ["O", 0.0167, 0.1775, 0.6734], ["In", 0.9902, 0.1643, 0.9363], ["O", 0.507, 0.5019, 0.6216], ["O", 0.9126, 0.0181, 0.863], ["O", 0.4267, 0.8526, 0.6772], ["Dy", 0.8788, 0.1977, 0.872], ["Dy", 0.7605, 0.3393, 0.703], ["In", 0.3836, 0.2205, 0.8264], ["O", 0.2094, 0.1354, 0.7978], ["In", 0.466, 0.7411, 0.7103], ["Dy", 0.4513, 0.9839, 0.8659], ["Dy", 0.3189, 0.9549, 0.7052], ["O", 0.9792, 0.9897, 0.9646], ["O", 0.671, 0.8776, 0.7281], ["O", 0.4519, 0.0261, 0.9104], ["In", 0.3406, 0.4958, 0.6474], ["O", 0.759, 0.0638, 0.9119], ["O", 0.925, 0.6325, 0.7443], ["O", 0.6503, 0.8224, 0.9658], ["O", 0.9009, 0.4437, 0.8558], ["O", 0.15, 0.7795, 0.907], ["Dy", 0.1217, 0.6061, 0.7497], ["O", 0.1974, 0.5594, 0.8576], ["O", 0.8531, 0.5627, 0.9064], ["O", 0.6231, 0.5759, 0.7732], ["O", 0.3481, 0.4042, 0.9041], ["O", 0.5059, 0.999, 0.9653], ["O", 0.6853, 0.3482, 0.9654], ["O", 0.345, 0.1282, 0.8659], ["Dy", 0.3973, 0.5718, 0.8703], ["O", 0.8066, 0.1374, 0.6188], ["O", 0.674, 0.0439, 0.7844], ["O", 0.1328, 0.9643, 0.7244], ["O", 0.4978, 0.0167, 0.6202], ["O", 0.5106, 0.5053, 0.9633], ["O", 0.1248, 0.4191, 0.7774], ["Dy", 0.4872, 0.3875, 0.7044], ["O", 0.9975, 0.1586, 0.7309], ["In", 0.1402, 0.1058, 0.7545], ["Dy", 0.7046, 0.6629, 0.651], ["Dy", 0.3939, 0.8698, 0.7863], ["O", 0.4986, 0.5961, 0.682], ["O", 0.3892, 0.4382, 0.8216], ["O", 0.3111, 0.3153, 0.738], ["In", 0.8459, 0.0277, 0.7005], ["O", 0.1783, 0.8422, 0.6197], ["O", 0.0134, 0.5074, 0.6208], ["In", 0.6878, 0.5127, 0.937], ["In", 0.6793, 0.1989, 0.8151], ["O", 0.6663, 0.1673, 0.8599], ["O", 0.4906, 0.1882, 0.6853], ["Dy", 0.9928, 0.8372, 0.93], ["O", 0.5418, 0.8148, 0.863], ["O", 0.415, 0.6966, 0.9142], ["O", 0.3385, 0.8426, 0.7408], ["Dy", 0.6978, 0.8455, 0.7753], ["In", 0.7459, 0.4766, 0.7656], ["Dy", 0.9566, 0.3093, 0.6456], ["In", 0.7046, 0.4239, 0.872], ["O", 0.0954, 0.0682, 0.9148], ["O", 0.1715, 0.6905, 0.7933], ["O", 0.7776, 0.8006, 0.819], ["O", 0.4458, 0.0496, 0.8172], ["O", 0.756, 0.1533, 0.678], ["O", 0.8424, 0.6647, 0.6196], ["Dy", 0.0461, 0.5527, 0.8928], ["O", 0.1267, 0.7651, 0.6882], ["O", 0.929, 0.0195, 0.7765], ["O", 0.154, 0.8303, 0.965], ["O", 0.8312, 0.8468, 0.6807], ["O", 0.6637, 0.8201, 0.6214], ["O", 0.1578, 0.3262, 0.6206], ["Dy", 0.9934, 0.0451, 0.8204], ["O", 0.8354, 0.1779, 0.9647], ["O", 0.0033, 0.3379, 0.9084], ["O", 0.9958, 0.9966, 0.6198], ["Dy", 0.9093, 0.2246, 0.7687], ["O", 0.9579, 0.3859, 0.7262], ["In", 0.5021, 0.2005, 0.6419], ["O", 0.1569, 0.4865, 0.6697], ["Dy", 0.3544, 0.4837, 0.7744], ["O", 0.9465, 0.2272, 0.8217], ["O", 0.3076, 0.3073, 0.6727], ["O", 0.767, 0.7702, 0.9097], ["Dy", 0.0593, 0.4858, 0.8198], ["O", 0.3405, 0.6643, 0.6213], ["Dy", 0.1839, 0.6948, 0.6488], ["In", 0.1483, 0.1434, 0.6455], ["O", 0.7382, 0.5242, 0.6867], ["O", 0.3436, 0.1702, 0.9613], ["Dy", 0.9429, 0.7582, 0.7069], ["O", 0.4678, 0.7162, 0.7854], ["O", 0.6281, 0.5778, 0.863], ["O", 0.837, 0.3767, 0.789], ["O", 0.5875, 0.3264, 0.9098], ["Dy", 0.6501, 0.1717, 0.9353], ["Dy", 0.3317, 0.188, 0.9117], ["Dy", 0.3221, 0.8337, 0.9371], ["O", 0.3084, 0.6546, 0.9662], ["Dy", 0.624, 0.9642, 0.6473], ["O", 0.3004, 0.5669, 0.7313], ["Dy", 0.1521, 0.3556, 0.7077], ["In", 0.3375, 0.5047, 0.9409], ["O", 0.6165, 0.3657, 0.8251], ["In", 0.6192, 0.5698, 0.8186], ["O", 0.1628, 0.3349, 0.9638], ["O", 0.3243, 0.1676, 0.6195], ["O", 0.6165, 0.3251, 0.7356], ["O", 0.8416, 0.6706, 0.9646]]}, "definitions": "The barrier for holes is the channel's valence edge less the insulator's, and that for electrons is the insulator's conduction edge less the channel's. By our own rule, the glass's valence edge passes over one filled level for every 20 anions, which in oxides usually puts it 0.2 to 0.7 eV under the highest, and with nitrogen can put it further. Its conduction edge passes over up to as many empty levels that are spread over fewer than ten atoms.", "run_times": ["r²SCAN and HSE06 on the channel's crystal in our DFT code (8 atoms): 8 s on 16 vCPUs (Intel Xeon).", "melt, quench and vibrations of the glass with PET-MAD, 6 runs (105 atoms): 1,919 to 2,367 s each on 4 vCPUs (AMD EPYC).", "r²SCAN relaxation of the glass in our DFT code, 6 runs (105 atoms): 134 to 602 s each on 16 vCPUs (AMD EPYC, Intel Xeon).", "levels of the glass in our DFT code, once with HSE06 and twice with dielectric-dependent PBE0, 6 runs (105 atoms): 254 to 641 s each on 16 vCPUs (AMD EPYC, Intel Xeon).", "melt and quench of the insulator on the channel with PET-MAD, 10 runs (280 atoms): 1,009 to 1,487 s each on 16 vCPUs (AMD EPYC).", "r²SCAN relaxation of the stack in our DFT code, 10 runs (376 atoms): 245 to 602 s each on 16 vCPUs (AMD EPYC, Intel Xeon)."]}